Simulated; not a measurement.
{"formula": "Bi2CoSnO6", "space_group": "P2_1/c", "property": "band gap and magnetic moments under pressure", "method": {"name": "r²SCAN+U (U = 2.3 eV on Co), from cells of slightly less and more volume with the shape and atoms relaxed, at 0 K", "program": "dft", "known_error": "In our tests of r²SCAN on nine mostly stiff crystals without moments, the gap's dE/d ln V was on average 1.0 eV from the measured one and its dE/dP 7 meV per GPa, though a soft crystal's error per GPa can be many times that, and those tests say nothing of a magnet's slopes."}, "notes": ["The slopes leave out spin–orbit coupling, which can change them.", "The remaining notes are on the crystal's structure and ground state.", "In our tests on oxides, the gap in r²SCAN with a U missed measured ones by 0.5 eV on average, and was about as often too wide as too narrow.", "With spin–orbit coupling a gap in r²SCAN+U is usually too narrow, so it needn't be nearer the real one than the gap without.", "r²SCAN+U can choose the wrong magnetic order, or give one to a crystal that really has none."], "caution": "Some of these results are doubtful; see the notes after them.", "structure": {"cell": {"a": 5.52, "b": 5.895, "c": 9.603, "beta": 124.59}, "sites": [["Bi", "4e", 0.2408, 0.0475, 0.751], ["Co", "2a", 0, 0, 0], ["Sn", "2d", 0.5, 0, 0.5], ["O", "4e", 0.1361, 0.1825, 0.4506], ["O", "4e", 0.2743, 0.696, 0.4475], ["O", "4e", 0.3668, 0.0367, 0.2507]], "relaxed_in": "r²SCAN+U (U = 2.3 eV on Co)", "starting_structure": "a calculated one from the Alexandria database"}, "values": {"gap_slope_with_pressure_meV_per_GPa": null, "gap_slope_with_log_volume_eV": null, "least_direct_gap_slope_with_log_volume_eV": null, "log_moment_slope_with_log_volume": 0.02, "hydrostatic_bulk_modulus_GPa": 154}, "ground_state": {"method": "r²SCAN+U", "program": "dft", "energy_above_hull_meV_per_atom": 50, "band_gap_eV": 3.12, "band_gap_with_spin_orbit_eV": 2.69, "magnetic_order": "antiferromagnetic"}, "notes_on_the_results": {"notes": ["With 2% less and more volume (steps of 0.02 in ln V), and the shape and atoms relaxed, in the same magnetic order, the pressure changes by +3.24 and −2.92 GPa, which is a bulk modulus of 154 GPa. Each 1% of volume changes a by 0.35%, b by 0.34% and c by 0.34%, and the angles too.", "The r²SCAN+U gap changes by +2 meV when squeezed and by −24 meV when stretched. Those make no single slope. The squeezed side alone gives a dE/d ln V of −0.12 eV and the stretched side −1.20, and neither counts as a result.", "The least direct gap changes by +2 meV when squeezed and by −25 meV when stretched. Those make no single slope. The squeezed side alone gives a dE/d ln V of −0.12 eV and the stretched side −1.24, and neither counts as a result.", "The integral of the spin density's size, which is 0.30 μB per atom, changes by −0.04% when squeezed and by +0.03% when stretched, so d ln m/d ln V is 0.02.", "The remaining notes are on the crystal's structure and ground state.", "The ground state's band edges weren't searched for again with spin–orbit coupling, so its gap with that may be too wide."]}, "run_times": {"this_property": ["r²SCAN+U relaxation in a fixed cell, 9 runs (40 atoms, 80 k-points, spin-polarised): from 71 s (3 steps) to 3.9 min (6 steps) on 16 vCPUs, summing to 19 min.", "r²SCAN+U single point with band energies, 3 runs (40 atoms, 80 k-points, spin-polarised): from 91 s (bands at 59 k-points) to 2.4 min (bands at 58 k-points) on 16 vCPUs (Intel Xeon), summing to 5.6 min.", "Together these used 6.7 vCPU-hours."]}}